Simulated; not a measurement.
{"subject": "Diffusion of one W adatom on θ-TaN(0001), with a full layer of NH in the places of the next N", "series": ["Adatoms on θ-TaN(0001), with a full layer of NH in the places of the next N, in which the adatom changes"], "substrate": "The cell has Ta₄₈H₁₂N₄₈ and one adatom, in 10.15 × 10.15 Å at 120°, and is 26.4 Å high. The slab was cut from the bulk crystal, with 7 atomic layers, and Ta outermost on both sides before its top was covered. The lowest 3 are held at the bulk's places. Its lattice constants are r²SCAN+rVV10's. θ-TaN has the structure of WC, and isn't the usual hexagonal phase, ε. Barrier films are mostly cubic or amorphous. The full, ordered layer is an idealised ending. The clean slab was relaxed in each semilocal method, also from one random shake, which found nothing lower by over 0.02 eV.", "method": {"rev-vdW-DF2": "Plane-wave PAW in the DFT code, with a cutoff of 510 eV (the middle of a smooth one), 3 × 3 k-points centred on Γ, Gaussian smearing of 0.15 eV extrapolated to zero, and a dipole correction. Spin is collinear, with a free moment. Each site and saddle is converged to 0.03 eV/Å on DFT's own forces, and each saddle's DFT curvature along its path is negative or nearly zero, unless a doubt says otherwise. Forces had an SCF tolerance of 1e-6 eV an atom, which is looser than the default. Each energy had the default, and the program's search for lower electronic states. In a magnetic slab that search keeps the order of the slab's moments.", "r²SCAN+rVV10": "Converged in the same way in the same cell, with a cutoff of 510 eV. Its points began at rev-vdW-DF2's, and it had no search of its own for other sites or paths.", "RPBE": "Converged in the same way in the same cell, with a cutoff of 510 eV. rev-vdW-DF2's points didn't give its barriers, so it had a search of its own, from those paths.", "search": "The learned potential PET-MAD-S v1.6.0 and then PET-OMat-S v1.0.0, corrected to this case's 315 rev-vdW-DF2 points, proposed the structures. From 6 unlike places it found 7 sites and traced 48 paths between sites. Exchange with the surface's atoms isn't covered. Every energy here is DFT's, but which sites a saddle joins, and the stability of each point in other directions, rest on that corrected potential. Two uncorrected potentials also relaxed starts on and between the surface's caps, and gave no new low site.", "left_out": "The energies have no zero-point or thermal part, and no spin–orbit coupling. The cell is neutral, and the surface has no defects but those named."}, "known_errors": ["Against 87 measured barriers on flat faces, mostly of metals, r²SCAN+rVV10's median error is 26% (0.08 eV), more often too high than too low, which misses our mark of 20%. Between cases that share an adatom or a substrate and differ by over 0.1 eV, it has the right order in 169 of 186 pairs, with a mean error of 47% of the mean difference. The measurements have errors too, and those of different laboratories sometimes differ severalfold. Only 9 of them aren't on metals (Ge(001), Si(001), TiO2(110), graphene), and there the median error is 31% (0.09 eV), or 26% in PBEsol.", "Against 26 measured adsorption energies of metal atoms, nearly all on metals, r²SCAN+rVV10's median error is 26% (0.53 eV; always guessing the measured median gives 15%), and it binds too strongly in 21. That misses our mark of 10%.", "A harder search from other starts, begun on another potential, was made for 19 random cases of this sort (4 slower ones, on the less symmetric faces above all, had not ended, and may do worse). It changed 1 of 18 barriers by over 0.03 eV (+0.12 eV), and 3 more had a value in only one of the searches. Rearranged structures are only met by chance, and it met one over 0.1 eV below the usual search's lowest in 4 of those cases. In one its lowest site was 0.1 eV (3%) lower.", "Thicker or wider slabs of this sort weren't tried with an adatom."], "meanings": "An adsorption energy is from the clean slab and the free atom, and is negative where the atom binds. A barrier for hopping is the highest saddle on the lowest route that was found from the adatom's lowest site to a copy of it, less that site's energy. A structure counts as rearranged, and not as a site, if an atom of the slab has left its place, or if the adatom lies over 2 Å below where it would touch the slab from above (by covalent radii). Hydrogen isn't counted in that height, and at a site the hydrogens may have turned, and one may have left its atom, by up to 4.2 Å.", "doubts": ["Some of these results are doubtful; see the notes after them."], "energies_eV": {"barrier for hopping, in the easiest direction": {"rev-vdW-DF2": 1.567, "r²SCAN+rVV10": 1.671, "RPBE": 1.533}, "adsorption energy": {"rev-vdW-DF2": -6.673, "r²SCAN+rVV10": -6.261, "RPBE": -5.533}, "adsorption energy in the rearranged structure": {"rev-vdW-DF2": -7.979}}, "not_found": ["The barrier for hopping in any other direction isn't given in rev-vdW-DF2 and r²SCAN+rVV10, as rev-vdW-DF2's lowest route has its top on a detour to a site that is about as low, from which the atom moves on over about 1.53 eV on the corrected potential. That route's top lies 2.03 and 1.99 eV above the site.", "The barrier for hopping in any other direction isn't given in RPBE, as RPBE's lowest route has its top on a detour to a site that is about as low, from which the atom moves on over about 1.55 eV on the corrected potential. That route's top lies 1.88 eV above the site."], "agreement_between_methods": ["The barrier for hopping spans 0.138 eV among these 3 methods, or 9% of their mean size.", "The adsorption energy spans 1.140 eV among these 3 methods, or 19% of their mean size.", "They agree on the sign of each energy that more than one of them gives."], "routes_in_rev-vdW-DF2": {"barrier for hopping, in the easiest direction": "On the corrected potential the route has 2 moves, of 0.1 and 2.9 Å, and advances by (-2.5, -1.5) Å. A move of under 0.3 Å is the surface's own rearrangement, such as a dimer's flip."}, "sites_and_saddles_in_rev-vdW-DF2": {"lowest site": {"nearest_neighbours_A": "1 H at 1.79, 1 N at 1.84, 2 N at 1.97, 1 H at 2.59, 1 H at 2.60, 1 Ta at 2.77, 1 Ta at 2.82, 1 Ta at 2.92", "height_over_the_clean_slab's_outermost_atom_A": -0.01, "most_displaced_atom_of_the_slab": "H, by 2.27 Å, with its neighbours 1 W at 1.79 Å", "adatom's_Bader_charge_e": 1.72, "adatom's_Hirshfeld_moment_muB": 0.19, "cell's_moment_muB": 0.22, "change_in_the_work_function_eV": 0.19, "atoms_around_the_adatom_A": "W 0.00 0.00 0.00; H -0.51 0.17 1.70; N -0.77 -1.41 -0.90; N -0.74 1.63 -0.82; N 1.79 0.12 -0.83; H 2.59 0.09 -0.16; H -1.15 2.33 -0.17; Ta -1.60 0.15 -2.25; Ta 0.99 -1.36 -2.27; Ta 0.97 1.62 -2.23; H -3.28 0.12 0.02; H 1.79 -2.82 0.02; N -3.29 0.13 -1.00; N 1.81 -2.81 -1.00; H 1.82 3.11 0.04; N 1.81 3.08 -0.98; Ta -1.58 -2.80 -2.24; N -0.73 -1.32 -3.73; N -0.73 1.60 -3.72; N 1.80 0.13 -3.73; Ta -1.59 3.09 -2.26; Ta 3.51 0.13 -2.26"}, "saddle of the hop in the easiest direction": {"energy_over_the_lowest_site_eV": 1.567, "nearest_neighbours_A": "1 H at 1.73, 1 H at 1.75, 1 N at 1.81, 1 N at 1.97, 1 H at 2.51, 1 H at 2.74, 1 Ta at 2.76", "height_over_the_clean_slab's_outermost_atom_A": 0.26, "most_displaced_atom_of_the_slab": "H, by 2.33 Å, with its neighbours 1 W at 1.73 Å", "adatom's_Bader_charge_e": 1.86, "adatom's_Hirshfeld_moment_muB": 0.0, "change_in_the_work_function_eV": 0.7, "adatom's_rough_share_of_the_motion_along_the_path": 0.48, "atoms_around_the_adatom_A": "W 0.00 0.00 0.00; H 0.22 -1.02 1.38; H -0.94 0.98 1.12; N -1.08 -0.80 -1.22; N 1.44 0.76 -1.11; H 2.34 0.69 -0.57; H -1.21 2.45 -0.22; Ta 0.63 -0.65 -2.61; N -1.07 2.27 -1.22; N 1.40 -2.04 -1.31; Ta -1.91 0.82 -2.50; Ta 0.62 2.28 -2.50; H -3.59 0.81 -0.25; H -1.07 -3.54 -0.26; Ta -1.94 -2.13 -2.54; N -3.61 0.81 -1.27; N -1.10 -3.60 -1.28; H 1.46 3.77 -0.24; H 4.06 -0.70 -0.25; Ta 3.17 0.82 -2.54; H -3.59 -2.12 -0.26"}, "saddle of the hop in another direction, whose barrier isn't given": {"energy_over_the_lowest_site_eV": 2.032, "nearest_neighbours_A": "1 H at 1.78, 1 N at 1.83, 1 N at 2.02, 1 N at 2.05, 1 H at 2.58, 1 H at 2.61, 1 Ta at 2.65", "height_over_the_clean_slab's_outermost_atom_A": 0.28, "most_displaced_atom_of_the_slab": "H, by 2.55 Å, with its neighbours 1 W at 1.78 Å", "adatom's_Bader_charge_e": 1.69, "adatom's_Hirshfeld_moment_muB": 0.93, "cell's_moment_muB": 1.05, "change_in_the_work_function_eV": 0.42, "adatom's_rough_share_of_the_motion_along_the_path": 0.0, "atoms_around_the_adatom_A": "W 0.00 0.00 0.00; H -0.98 -0.35 1.44; N 0.61 -1.27 -1.17; N 0.71 1.58 -1.04; N -1.75 0.17 -1.06; H 0.46 2.48 -0.56; H -2.57 0.16 -0.44; Ta -0.19 0.24 -2.63; H 3.28 0.24 -0.26; H -1.87 -2.74 -0.27; N 3.23 0.21 -1.28; N -1.87 -2.74 -1.29; Ta 2.36 -1.24 -2.52; Ta -0.17 -2.72 -2.53; H -1.91 3.19 -0.27; Ta 2.37 1.66 -2.52; N -1.86 3.15 -1.28; Ta -2.70 -1.27 -2.54; Ta -0.18 3.15 -2.54; Ta -2.70 1.69 -2.53"}, "other site 1": {"energy_over_the_lowest_site_eV": 1.953, "nearest_neighbours_A": "1 H at 1.79, 1 N at 1.84, 1 N at 2.03, 1 N at 2.06, 1 H at 2.54, 1 H at 2.57, 1 Ta at 2.71", "height_over_the_clean_slab's_outermost_atom_A": 0.34, "most_displaced_atom_of_the_slab": "H, by 2.24 Å, with its neighbours 1 W at 1.79 Å", "adatom's_Bader_charge_e": 1.73, "adatom's_Hirshfeld_moment_muB": 1.1, "cell's_moment_muB": 1.12, "change_in_the_work_function_eV": 0.5, "atoms_around_the_adatom_A": "W 0.00 0.00 0.00; H 0.15 -0.52 1.71; N 0.73 -1.16 -1.23; N -1.68 0.19 -1.13; N 0.63 1.63 -1.09; H -2.28 0.91 -0.64; H 1.50 1.98 -0.63; Ta -0.10 0.29 -2.69; H -1.84 -2.70 -0.32; H 3.35 0.25 -0.32; N -1.81 -2.69 -1.34; N 3.29 0.26 -1.34; Ta -0.11 -2.66 -2.58; Ta 2.43 -1.19 -2.58; H -1.81 3.26 -0.32; Ta -2.63 -1.20 -2.57; N -1.81 3.20 -1.34; Ta 2.45 1.71 -2.60; Ta -0.12 3.18 -2.57; Ta -2.64 1.74 -2.61; H 0.73 -4.12 -0.33"}, "other site 2": {"energy_over_the_lowest_site_eV": 2.002, "nearest_neighbours_A": "1 H at 1.79, 1 N at 1.85, 1 N at 2.04, 1 N at 2.07, 1 H at 2.51, 1 H at 2.58, 1 Ta at 2.66", "height_over_the_clean_slab's_outermost_atom_A": 0.31, "most_displaced_atom_of_the_slab": "H, by 2.51 Å, with its neighbours 1 W at 1.79 Å", "adatom's_Bader_charge_e": 1.68, "adatom's_Hirshfeld_moment_muB": 1.13, "cell's_moment_muB": 1.21, "change_in_the_work_function_eV": 0.44, "atoms_around_the_adatom_A": "W 0.00 0.00 0.00; H -0.03 0.99 1.49; N -1.42 0.00 -1.18; N 1.07 1.33 -1.11; N 1.09 -1.37 -1.10; H 0.92 2.25 -0.62; H 0.98 -2.31 -0.63; Ta 0.24 -0.04 -2.65; H -1.49 2.95 -0.29; H -1.49 -3.03 -0.29; N -1.46 2.92 -1.31; N -1.46 -2.96 -1.30; H 3.62 -0.03 -0.30; Ta -2.30 1.44 -2.55; Ta -2.30 -1.49 -2.55; N 3.64 -0.02 -1.32; Ta 0.21 2.91 -2.57; Ta 0.21 -2.96 -2.57; Ta 2.77 1.43 -2.55; Ta 2.77 -1.48 -2.55"}, "rearranged structure": {"energy_over_the_lowest_site_eV": -1.306, "nearest_neighbours_A": "1 H at 1.76, 1 H at 1.79, 2 N at 1.88, 1 N at 2.06, 1 H at 2.61, 1 Ta at 2.80, 2 Ta at 2.92", "height_over_the_clean_slab's_outermost_atom_A": 0.03, "most_displaced_atom_of_the_slab": "H, by 2.68 Å, with its neighbours 1 W at 1.79 Å", "adatom's_Bader_charge_e": 2.0, "adatom's_Hirshfeld_moment_muB": 0.0, "change_in_the_work_function_eV": 1.05, "atoms_around_the_adatom_A": "W 0.00 0.00 0.00; H -1.12 0.00 1.36; H 1.00 0.00 1.48; N -0.70 -1.47 -0.94; N -0.70 1.47 -0.94; N 1.84 0.00 -0.91; H 2.60 0.00 -0.20; Ta -1.54 0.00 -2.34; Ta 1.05 -1.47 -2.29; Ta 1.05 1.47 -2.30; H -3.14 0.00 -0.06; N -3.23 0.00 -1.07; H 1.87 -2.93 -0.02; H 1.87 2.93 -0.02; N 1.89 -2.94 -1.04; N 1.89 2.94 -1.04; Ta -1.49 2.91 -2.27; Ta -1.49 -2.91 -2.27; N -0.65 -1.45 -3.79; N -0.65 1.45 -3.79"}}, "in_the_other_searches": {"RPBE": {"lowest site": {"nearest_neighbours_A": "1 H at 1.79, 1 N at 1.84, 1 N at 1.97, 1 N at 1.98, 2 H at 2.61, 1 Ta at 2.79, 1 Ta at 2.85, 1 Ta at 2.95", "size_of_the_adatom's_moment_muB": 0.37}, "saddle of the easiest hop": {"nearest_neighbours_A": "1 H at 1.79, 1 N at 1.82, 1 N at 1.96, 1 N at 2.08, 1 H at 2.11, 1 H at 2.52, 1 H at 2.70, 1 Ta at 2.76, 1 Ta at 2.86, 1 Ta at 3.00", "size_of_the_adatom's_moment_muB": 0.0}}}, "clean_surface": {"work_function_eV": {"rev-vdW-DF2": 3.18, "r²SCAN+rVV10": 2.89, "RPBE": 2.87}, "top_layer's_d_band_centre_from_the_Fermi_level_eV": {"rev-vdW-DF2": {"Ta": 2.07}}, "largest_Hirshfeld_moment_of_an_atom_muB": {"rev-vdW-DF2": 0.0, "r²SCAN+rVV10": 0.32, "RPBE": 0.0}}, "free_atom": {"moment_muB": {"rev-vdW-DF2": 6.0, "r²SCAN+rVV10": 6.0, "RPBE": 6.0}, "note": "Each is that method's lowest state, while the real atom has 4 unpaired electrons (by ASE's table)."}, "notes_on_the_results": {"doubts": ["The search in RPBE ended with a site or path that DFT hadn't converged and that might change a barrier.", "The search met a structure in which the atom has gone beneath the surface, or displaced or reacted with its atoms, and which is 1.31 eV lower in rev-vdW-DF2 and 1.38 eV lower in RPBE. So any barriers are those of a metastable adatom, and the barrier to that structure, which wasn't calculated, may be lower.", "In rev-vdW-DF2 and RPBE a path between sites that is lower than the hop leads down into a rearranged structure, on the corrected potential. It wasn't counted as a hop, so the atom may well sink or react before it hops, and no rates are given.", "At the lowest site one N–H bond has gone from 1.02 to 3.06 Å, with that H 1.79 Å from the adatom. So the adsorption energy includes a partial or whole reaction with the surface, and a hop may break and remake such bonds. Routes on which the atom carries that H away weren't counted, and may be far easier.", "For the clean slab, the program warned in r²SCAN+rVV10 that a lower magnetic order may exist.", "For the saddle of the hop in the easiest direction, the program warned in r²SCAN+rVV10 that it couldn't confirm the electronic state as the lowest.", "The clean slab is magnetic in r²SCAN+rVV10 (up to 0.32 μB on an atom), but not in rev-vdW-DF2 and RPBE. That magnetism may be an error of the functional, which its values then carry."]}, "run_times": ["r²SCAN+rVV10 relaxation of a clean slab (108 atoms): 7,607 s on 16 vCPUs (AMD EPYC).", "rev-vdW-DF2 relaxation of a clean slab, 2 runs (108 atoms): 105 to 492 s each on 16 vCPUs (AMD EPYC).", "search for sites and paths on the learned potential PET-MAD-S v1.6.0 (109 atoms): 1,030 s on 8 vCPUs (AMD EPYC).", "rev-vdW-DF2 single points that steer the search in the DFT code, 33 runs (109 atoms): 168 to 1,951 s each on 16 vCPUs (AMD EPYC, AMD EPYC 9755, Intel Xeon, Intel Xeon 6975P-C).", "search for sites and paths on the learned potential PET-OMat-S v1.0.0, corrected to the DFT points so far (109 atoms): 3,365 s on 8 vCPUs (AMD EPYC).", "search for sites and paths on the learned potential PET-OMat-S v1.0.0, corrected to the DFT points so far, 31 runs (109 atoms): 576 to 8,361 s each on 16 vCPUs (AMD EPYC, Intel Xeon).", "rev-vdW-DF2 points that settle a minimum, and its search for lower states, in the DFT code, 4 runs (109 atoms): 955 to 1,592 s each on 16 vCPUs (Intel Xeon, Intel Xeon 6975P-C).", "rev-vdW-DF2 points that settle a saddle, and its search for lower states, in the DFT code, 17 runs (109 atoms): 468 to 10,584 s each on 16 vCPUs (AMD EPYC, Intel Xeon).", "search for sites between the caps, on the learned potential PET-MAD-S v1.6.0 (109 atoms): 88 s on 16 vCPUs (Intel Xeon).", "search for sites between the caps, on the learned potential PET-OMat-S v1.0.0 (109 atoms): 65 s on 16 vCPUs (AMD EPYC).", "rev-vdW-DF2 single points that steer the search in the DFT code, 7 runs (109 atoms): 15 to 24 s each on one H100.", "rev-vdW-DF2 points that settle a saddle, and its search for lower states, in the DFT code, 25 runs (109 atoms): 41 to 248 s each on one H100.", "rev-vdW-DF2 single point of a clean slab, with the search for lower states, in the DFT code (108 atoms): 520 s on 16 vCPUs (AMD EPYC).", "rev-vdW-DF2 states of a free atom in the DFT code (1 atoms): 27 s on 8 vCPUs (AMD EPYC).", "rev-vdW-DF2 points that settle a minimum, and its search for lower states, in the DFT code, 2 runs (109 atoms): 90 to 97 s each on one H100.", "r²SCAN+rVV10 points that settle a minimum, and its search for lower states, in the DFT code, 2 runs (109 atoms): 170 to 186 s each on one H100.", "RPBE relaxation of a clean slab, 2 runs (108 atoms): 105 to 1,161 s each on 16 vCPUs (AMD EPYC).", "RPBE points that settle a minimum, and its search for lower states, in the DFT code, 4 runs (109 atoms): 55 to 78 s each on one H100.", "r²SCAN+rVV10 single point of a clean slab, with the search for lower states, in the DFT code (108 atoms): 3,255 s on 16 vCPUs (AMD EPYC).", "r²SCAN+rVV10 states of a free atom in the DFT code (1 atoms): 32 s on 8 vCPUs (AMD EPYC).", "r²SCAN+rVV10 points that settle a saddle, and its search for lower states, in the DFT code, 5 runs (109 atoms): 173 to 263 s each on one H100.", "RPBE single point of a clean slab, with the search for lower states, in the DFT code (108 atoms): 1,010 s on 16 vCPUs (AMD EPYC).", "RPBE states of a free atom in the DFT code (1 atoms): 16 s on 8 vCPUs (AMD EPYC).", "RPBE points that settle a saddle, and its search for lower states, in the DFT code, 12 runs (109 atoms): 59 to 128 s each on one H100.", "RPBE single points that steer the search in the DFT code, 21 runs (109 atoms): 15 to 45 s each on one H100."]}